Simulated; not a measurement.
{"formula": "BaNi2P3", "space_group": "Cmcm", "property": "relaxed structure and formation energy", "method": {"name": "r²SCAN", "program": "dft", "known_error": "On compounds other than oxides and halides in our tests, it missed measured formation enthalpies by 0.06 eV per atom and volumes by 1.6% on average. Its competing phases and elements may have used any of our builds. Put on one zero, their energies agreed within 0.13 meV per atom in nine of ten, but about one magnetic run in fifty ended in another state."}, "notes": ["A learned potential took the relaxation's first steps, and DFT finished it. No distortion of lower symmetry was looked for, except any that an order of spins or orbitals brings, so the crystal may be unstable against one.", "The hull is built from a list of measured and predicted phases of these elements, in the same method. Most of those were relaxed by a learned potential and then loosely by DFT, which in a few left the potential's cell as it was.", "In our tests the cohesive energies of 22 transition metals missed by 0.4 eV per atom on average, and a compound carries its elements' errors in proportion.", "The states at the Fermi level are averaged over about 0.1 eV.", "A label such as P1 counts that element's sites, in the structure's order.", "The formation energy is relative to bcc Ba, ferromagnetic fcc Ni and black P (measured enthalpies usually start from red P or else from white P, which lies higher)."], "caution": "Some of these results are doubtful; see the notes after them.", "values": {"formation_energy_eV_per_atom": -0.827, "energy_above_hull_meV_per_atom": 0, "cohesive_energy_eV_per_atom": 4.41, "band_gap_eV": 0.0, "states_at_fermi_level_per_eV_per_atom": 0.3, "unenhanced_sommerfeld_coefficient_mJ_per_K2_per_mol_of_atoms": 0.71, "density_g_per_cm3": 4.96, "volume_Å3_per_atom": 19.38, "magnetic_order": "none", "dimensions_of_bonding": 3, "is_polar": false, "nearest_neighbours_Å": {"P–P": 2.11, "Ni–P": 2.19, "Ba–P": 3.3}, "neighbours": {"Ba": "12 P at 3.30 to 3.88 Å and 8 Ni (4 at 3.67 and 4 at 3.74 Å) [1 more P at 4.29 Å]", "Ni": "4 P (2 at 2.19 and 2 at 2.21 Å) and 1 Ni at 2.57 Å [NiP₄ tetrahedron, angles 100 to 121°]", "P1": "4 Ni at 2.19 Å and 4 Ba (2 at 3.55 and 2 at 3.88 Å)", "P2": "1 P at 2.11 Å, 2 Ni at 2.21 Å and 4 Ba (2 at 3.30, 1 at 3.34 and 1 at 3.69 Å)"}, "lowest_mixture_of_other_formulas": [{"formula": "BaNi2P4", "space_group": "Immm", "share_of_atoms": 0.537, "formation_energy_eV_per_atom": -0.759, "structure_is_from": "the Materials Project"}, {"formula": "BaNi9P5", "space_group": "P6_3/mmc", "share_of_atoms": 0.3, "formation_energy_eV_per_atom": -0.716, "structure_is_from": "the Materials Project"}, {"formula": "Ba3P4", "space_group": "Fdd2", "share_of_atoms": 0.163, "formation_energy_eV_per_atom": -1.173, "structure_is_from": "the Materials Project"}], "energy_above_that_mixture_meV_per_atom": -14}, "structure": {"cell": {"a": 7.266, "b": 11.329, "c": 5.652}, "sites": [["Ba", "4c", 0, 0.2159, 0.25], ["Ni", "8e", 0.3231, 0, 0], ["P", "4c", 0, 0.5949, 0.25], ["P", "8g", 0.1452, 0.9033, 0.25]], "relaxed_in": "r²SCAN", "before_relaxation": {"source": "a calculated one from the Alexandria database", "space_group": "Cmcm", "cell": {"a": 7.316, "b": 11.198, "c": 5.729}, "sites": [["Ba", "4c", 0, 0.2144, 0.25], ["Ni", "8e", 0.3229, 0, 0], ["P", "4c", 0, 0.5974, 0.25], ["P", "8g", 0.1453, 0.9016, 0.25]]}}, "notes_on_the_results": {"notes": ["Through its 12 P, Ba shares faces with 8 Ba and 4 Ni, edges with 4 Ni, and corners with 6 Ba and 12 Ni. Through its 4 P, Ni shares faces with 2 Ba, edges with 2 Ba and 3 Ni, and corners with 6 Ba and 2 Ni (Ni–P–Ni 121°).", "Learned potentials relaxed some other structures of this formula and put them higher, and DFT didn't calculate them, so one may still be lower. The nearest is in space group P2_1/c, and is estimated to lie about 40 meV per atom higher.", "The relaxed crystal is itself among the listed phases, one from Alexandria.", "No lower state came from starting with parallel spins.", "Its electrons could fill whole bands, but these overlap the next by at least 1.71 eV."]}, "run_times": {"relaxation_and_ground_state": ["The learned potential PET-OMat, first guess at the structure, which DFT may not use (12 atoms): 15 s on 4 vCPUs (Intel Xeon).", "r²SCAN single point (12 atoms, 48 k-points, spin-polarised): 8 s on 4 vCPUs (AMD EPYC 9R45).", "r²SCAN single point, 3 runs (12 atoms): from 3 s (360 k-points) to 3 s (160 k-points, spin-polarised, light settings) on one H100 GPU, summing to 8 s.", "r²SCAN single point (12 atoms, 160 k-points, spin-polarised, light settings): 10 s on 16 vCPUs (AMD EPYC).", "r²SCAN relaxation (12 atoms, 160 k-points, 6 steps): 32 s on 4 vCPUs (Intel Xeon 6975P-C).", "r²SCAN single point with band energies (12 atoms, 192 k-points, bands at 173 k-points): 27 s on 16 vCPUs (AMD EPYC).", "Together these used 14 vCPU-minutes and 8 s of an H100."]}}